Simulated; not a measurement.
{"formula": "Sc8Ga2Sn", "space_group": "C2/m", "property": "Mössbauer parameters", "of": {"nucleus": "119Sn"}, "method": {"name": "r²SCAN", "program": "dft", "known_error": "In our tests its isomer shifts missed 27 measured ones by 0.12 mm/s on average, and its splittings were typically a quarter off, and too large for tin(II)."}, "notes": ["The parameters are for atoms at rest. Velocities are for the γ ray of 23.87 keV. The splitting has the sign of eQVzz, for the excited level's tabulated quadrupole moment Q of −132 mb (Stone, IAEA, INDC(NDS)-0833, 2021).", "The hyperfine field rests on the calculated magnetic order, leaves out its orbital and dipolar parts, and isn't given as a value. At Sb in Pd₂MnSb it was 15% too large (Phys. Rev. C 13, OSTI 7362589).", "The isomer shift is against CaSnO₃ or SnO₂, from the density at the nucleus by a straight line that is fitted to the measured shifts of 27 sites. How well it ranks similar crystals hasn't been tested.", "Spin–orbit coupling is left out, which can move the gradients at and beside Sn. In our tests it moved some heavy elements' by next to nothing, and Bi's in Bi₂Se₃ by over half.", "The gradients are those of the magnetic state, whose order, uneven filling of the orbitals or slight distortion can give a site a gradient or an asymmetry that the structure's symmetry forbids."], "caution": "The crystal's structure or ground state is in some doubt; see the notes after the results.", "values": {"sites": {"Sn": {"isomer_shift_mm_per_s": 1.61, "quadrupole_splitting_mm_per_s": 0.27, "Vzz_1e21_V_per_m2": -3.2, "asymmetry": 0.4, "Vzz_axis": "at 37° to its shortest bond (to Sc)", "contact_hyperfine_field_T": null}}}, "structure": {"cell": {"a": 15.568, "b": 4.604, "c": 7.494, "beta": 116.24}, "sites": [["Sc", "4i", 0.1038, 0, 0.4613], ["Sc", "4i", 0.1807, 0, 0.9336], ["Sc", "4i", 0.3346, 0, 0.7621], ["Sc", "4i", 0.4634, 0, 0.2576], ["Ga", "4i", 0.2989, 0, 0.3425], ["Sn", "2a", 0, 0, 0]], "relaxed_in": "r²SCAN", "starting_structure": "a calculated one from the Alexandria database"}, "ground_state": {"method": "r²SCAN", "program": "dft", "energy_above_hull_meV_per_atom": 61, "magnetic_order": "ferromagnetic", "kind_of_order_is_decided_in_this_method": false}, "notes_on_the_results": {"notes": ["At Sn the calculation gives a contact hyperfine field of −19.5 T, counted as positive along the crystal's net spin moment.", "By Löwdin's projections, Sn's valence shell holds 1.42 s and 3.52 p electrons, of which the p orbital along the axis of Vzz holds 1.19 electrons, and the two across it 1.17 each on average. These counts move charge from anions to cations, so they compare only between sites with like neighbours, and to about 0.03 electron. In our tests an imbalance of under 0.2 electron followed the gradient poorly. In a few test crystals an s electron was worth about +3.6 mm/s of shift, and a p electron −0.4.", "The remaining notes are on the crystal's structure and ground state.", "The magnetic order is undecided, since the lowest states are too close to rank with confidence. DFT often gives a metal weak moments that the real one lacks, so this one's may not be real."]}, "run_times": {"this_property": ["r²SCAN single point with electric field gradients, 2 runs (11 atoms, spin-polarised): 60 s (384 k-points) and 1.9 min (800 k-points) on 16 vCPUs (AMD EPYC).", "r²SCAN single point (11 atoms, 432 k-points, spin-polarised): 58 s on 16 vCPUs (AMD EPYC).", "Together these used 62 vCPU-minutes."]}}